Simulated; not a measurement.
{"formula": "TlHgCl3", "space_group": "Pnma", "property": "Seebeck coefficient against doping and temperature", "of": {"carriers": "holes"}, "method": {"name": "Boltzmann equation at a constant relaxation time, on r²SCAN's bands with spin–orbit coupling and without rVV10", "program": "The DFT code and BoltzTraP2 26.3.1", "known_error": "In our only tests with gaps over 1 eV in r²SCAN, on three oxides and TiCoSb, whose gaps reach 2.2 eV, it fell short of all 14 measured coefficients, typically by a third. Our checks add no k-points between the lines that a note describes, so a value can occasionally be off by several times what they show, above all where many bands cross near an edge, as in a supercell."}, "notes": ["Each mass is that of one parabolic band with as many holes and the same conductivity or Seebeck coefficient.", "The values without an axis are for grains of all orientations side by side.", "While one sign of carrier conducts, the coefficient depends on how the relaxation time changes with energy, and not on its length. The second set of values has scattering in proportion to the density of states, which in doped crystals missed measurements by more, nearly always falling short, and sometimes had the wrong sign.", "The highest power factor is sought among the dopings of 10¹⁷ to 10²¹ per cm³ that give the coefficient the carriers' own sign, and leave the Fermi level within 0.5 eV of the gap.", "Doping only moves the Fermi level in the static crystal's bands, which is crude at 10²¹ per cm³. Phonon drag and polarons are left out, and whether the crystal can be so doped or so heated isn't calculated.", "The remaining notes are on the crystal's structure and ground state.", "Without spin–orbit coupling, the gap in r²SCAN+rVV10 of a halide of Tl or Pb is typically about 10% too narrow."], "values": {"net_doping_per_cm3": [1e+18, 1e+19, 1e+20, 1e+21], "seebeck_coefficient_microvolt_per_K": {"300 K": [622, 424, 228, 73], "600 K": [699, 501, 304, 119], "900 K": [739, 541, 343, 150]}, "seebeck_coefficient_with_scattering_by_density_of_states_microvolt_per_K": {"300 K": [595, 397, 199, 29], "600 K": [657, 459, 261, 75], "900 K": [697, 499, 301, 108]}, "seebeck_coefficient_by_axis_microvolt_per_K": {"a": {"300 K": [638, 440, 242, 71], "600 K": [708, 510, 312, 125], "900 K": [749, 551, 353, 160]}, "b": {"300 K": [616, 418, 223, 75], "600 K": [696, 498, 301, 117], "900 K": [733, 535, 337, 142]}, "c": {"300 K": [627, 429, 231, 69], "600 K": [698, 499, 302, 117], "900 K": [748, 550, 352, 166]}}, "conductivity_over_relaxation_time_1e18_per_ohm_m_s": {"300 K": [0.015, 0.15, 1.5, 12], "600 K": [0.013, 0.12, 1.2, 10], "900 K": [0.01, 0.1, 0.99, 8.5]}, "conductivity_over_relaxation_time_by_axis_1e18_per_ohm_m_s": {"a": {"300 K": [0.01, 0.1, 1.1, 9.8], "600 K": [0.0096, 0.096, 0.95, 8.4], "900 K": [0.0081, 0.081, 0.8, 7.1]}, "b": {"300 K": [0.029, 0.29, 2.8, 23], "600 K": [0.024, 0.23, 2.3, 19], "900 K": [0.019, 0.18, 1.8, 15]}, "c": {"300 K": [0.0052, 0.051, 0.51, 4.3], "600 K": [0.0043, 0.043, 0.43, 3.5], "900 K": [0.0035, 0.035, 0.35, 3.0]}}, "fermi_level_below_the_valence_band_top_eV": {"300 K": [-0.13, -0.07, -0.01, 0.11], "600 K": [-0.31, -0.19, -0.07, 0.09], "900 K": [-0.52, -0.34, -0.16, 0.05]}, "conductivity_mass_in_electron_masses": {"300 K": [1.9, 1.9, 1.9, 2.3], "600 K": [2.3, 2.3, 2.3, 2.7], "900 K": [2.8, 2.8, 2.9, 3.3]}, "seebeck_mass_in_electron_masses": {"300 K": [2.7, 2.7, 2.6, 2.5], "600 K": [2.5, 2.5, 2.4, 2.2], "900 K": [2.2, 2.2, 2.2, 2.0]}, "highest_power_factor_over_relaxation_time_1e10_W_per_m_K2_s": {"300 K": 8.6, "600 K": 17, "900 K": 20}, "doping_at_that_power_factor_per_cm3": {"300 K": 2e+20, "600 K": 5e+20, "900 K": 7e+20}, "seebeck_coefficient_at_that_power_factor_microvolt_per_K": {"300 K": 158, "600 K": 172, "900 K": 184}, "gap_of_these_bands_eV": 2.75}, "structure": {"cell": {"a": 8.911, "b": 4.275, "c": 14.072}, "sites": [["Tl", "4c", 0.0601, 0.25, 0.1704], ["Hg", "4c", 0.3268, 0.25, 0.95], ["Cl", "4c", 0.2201, 0.25, 0.7909], ["Cl", "4c", 0.3441, 0.25, 0.5134], ["Cl", "4c", 0.4594, 0.25, 0.1044]], "relaxed_in": "r²SCAN+rVV10", "starting_structure": "a calculated one from the Materials Project"}, "ground_state": {"method": "r²SCAN+rVV10", "program": "dft", "energy_above_hull_meV_per_atom": 0, "magnetic_order": "none"}, "notes_on_the_results": {"notes": ["The bands have a gap of 2.75 eV, against a gap of 2.79 eV without spin–orbit coupling.", "The sums count the calculated bands' states within 1.2 eV of the band edges, with BoltzTraP2's limit on the Fermi function's argument (fd._FD_XMAX) set to 60. For the second set, our script finds the mean squared velocity at each energy in bins of 0.005 meV, on up to eight randomly shifted k-meshes.", "BoltzTraP2 interpolated the bands from 468 k-points that symmetry leaves distinct, and misses further points near the edges by about 1 meV. The crystal's lattice planes lie up to 14.1 Å apart, so each k-point near a band edge was put on a line of 16 across the zone, at right angles to those planes. As a check, the sums were repeated with lines of half as many, and with a Fourier series that is smoother from one line to the next, each time with other random shifts. That changes the given tables of Seebeck coefficients and conductivities by 5% or less, with a coefficient's size taken as at least 86 μV/K and at most 500."]}, "run_times": {"this_property": ["r²SCAN single point, 2 runs (20 atoms): 16 s (16 k-points) and 35 s (72 k-points) on 4 vCPUs (AMD EPYC).", "r²SCAN single point with band energies (20 atoms, 16 k-points, bands at 60 k-points): 21 s on 16 vCPUs (AMD EPYC).", "r²SCAN single point with band energies, 2 runs (20 atoms, 16 k-points): 20 s (bands at 9 k-points) and 25 s (bands at 17 k-points) on 4 vCPUs (AMD EPYC).", "r²SCAN+SOC single point with band energies, 3 runs (20 atoms, 16 k-points): from 16 s (bands at 22 k-points) to 89 s (bands at 57 k-points) on 16 vCPUs, summing to 2.2 min.", "r²SCAN+SOC single point with band energies, 3 runs (20 atoms, 16 k-points): from 3.2 min (bands at 124 k-points) to 3.7 min (bands at 123 k-points) on 16 vCPUs (Intel Xeon), summing to 10 min.", "BoltzTraP2, band interpolation and Boltzmann transport, 3 runs (20 atoms, 18 bands): from 7 s (248 irreducible k-points) to 17 s (468 irreducible k-points) on 4 vCPUs (AMD EPYC), summing to 35 s.", "Together these used 3.6 vCPU-hours."]}}